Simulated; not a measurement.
{"formula": "Rb3PdBr6", "space_group": "P2_1/c", "property": "relaxed structure and formation energy", "method": {"name": "r²SCAN+rVV10", "program": "dft"}, "notes": ["The hull is built from a list of measured and predicted phases of these elements, in the same method. Most of those were relaxed by a learned potential and then loosely by DFT, which in a few left the potential's cell as it was.", "In our tests the cohesive energies of 22 transition metals missed by 0.4 eV per atom on average, and a compound carries its elements' errors in proportion.", "A label such as Rb1 counts that element's sites, in the structure's order.", "The formation energy is relative to bcc Rb, fcc Pd (ferromagnetic in r²SCAN+rVV10, unlike the real metal; the moments lower that metal by about 10 meV per Pd atom) and solid Br₂.", "Our list of phases has no other structure of this formula, so none was compared.", "Its gap is called direct or indirect in the zone of the magnetic cell, which is twice as large as the crystal's primitive cell and folds its bands.", "Without a U, the gap in r²SCAN+rVV10 of a compound with moments on an open d shell can be several times too narrow.", "r²SCAN+rVV10 can choose the wrong magnetic order, or give one to a crystal that really has none."], "values": {"formation_energy_eV_per_atom": -1.307, "energy_above_hull_meV_per_atom": 74, "cohesive_energy_eV_per_atom": 2.89, "band_gap_eV": 0.65, "gap_is_direct": true, "least_direct_gap_eV": 0.65, "density_g_per_cm3": 4.02, "volume_Å3_per_atom": 34.82, "magnetic_order": "antiferromagnetic", "kind_of_order_is_decided_in_this_method": true, "net_moment_μB_per_formula_unit": 0.0, "dimensions_of_bonding": 3, "is_polar": false, "nearest_neighbours_Å": {"Pd–Br": 2.49, "Rb–Br": 3.24}, "neighbours": {"Rb1": "6 Br (2 at 3.24, 2 at 3.27 and 2 at 3.43 Å) [RbBr₆ octahedron, angles 83 to 97°]", "Rb2": "8 Br at 3.39 to 3.84 Å [1 more Br at 4.28 Å]", "Pd": "6 Br (2 at 2.49, 2 at 2.50 and 2 at 2.73 Å) [PdBr₆ octahedron]", "Br1": "1 Pd at 2.50 Å and 4 Rb at 3.40 to 3.84 Å", "Br2": "1 Pd at 2.73 Å and 4 Rb at 3.24 to 3.76 Å", "Br3": "1 Pd at 2.49 Å and 3 Rb (1 at 3.27, 1 at 3.39 and 1 at 3.46 Å)"}, "lowest_mixture_of_other_formulas": [{"formula": "Rb2PdBr6", "space_group": "Fm-3m", "share_of_atoms": 0.45, "formation_energy_eV_per_atom": -1.149, "structure_is_from": "the Materials Project"}, {"formula": "Rb2PdBr4", "space_group": "P4/mmm", "share_of_atoms": 0.35, "formation_energy_eV_per_atom": -1.334, "structure_is_by_analogy": true}, {"formula": "RbBr", "space_group": "Pm-3m", "share_of_atoms": 0.2, "formation_energy_eV_per_atom": -1.985, "structure_is_from": "the Materials Project"}], "energy_above_that_mixture_meV_per_atom": 74}, "structure": {"cell": {"a": 7.376, "b": 8.53, "c": 13.284, "beta": 123.56}, "sites": [["Rb", "2a", 0, 0, 0], ["Rb", "4e", 0.2169, 0.0946, 0.7589], ["Pd", "2d", 0.5, 0, 0.5], ["Br", "4e", 0.1702, 0.1456, 0.4583], ["Br", "4e", 0.2904, 0.718, 0.442], ["Br", "4e", 0.387, 0.0293, 0.2865]], "relaxed_in": "r²SCAN+rVV10", "before_relaxation": {"source": "a calculated one from the Alexandria database", "space_group": "P2_1/c", "cell": {"a": 7.878, "b": 8.611, "c": 13.666, "beta": 124.48}, "sites": [["Rb", "2a", 0, 0, 0], ["Rb", "4e", 0.2214, 0.0796, 0.7519], ["Pd", "2d", 0.5, 0, 0.5], ["Br", "4e", 0.1945, 0.1559, 0.4582], ["Br", "4e", 0.2687, 0.7254, 0.4343], ["Br", "4e", 0.3949, 0.038, 0.2905]]}}, "notes_on_the_results": {"notes": ["DFT reaches this structure both by itself and after a learned potential has taken the relaxation's first steps. No distortion of lower symmetry was looked for, except any that an order of spins or orbitals brings, so the crystal may be unstable against one.", "The RbBr in the mixture lies 3 meV per atom below its usual form, which is in space group Fm-3m (COD 9009737).", "The spins lie 7.4 Å or more apart and hardly couple, so they would be paramagnetic at all but the lowest temperatures."], "on_the_method": {"known_error": "On compounds with a large volume per atom in our tests, it missed measured formation enthalpies by 0.06 eV per atom and volumes by 1.7% on average. Its competing phases and elements may have used any of our builds. Put on one zero, their energies agreed within 0.13 meV per atom in nine of ten, but about one magnetic run in fifty ended in another state."}}, "run_times": {"relaxation_and_ground_state": ["The learned potential PET-MAD, first guess at the structure, which DFT may not use (20 atoms): 10 s on 4 vCPUs (AMD EPYC).", "r²SCAN+rVV10 single point, 16 runs: from 6 s (20 atoms, 12 k-points, spin-polarised) to 53 s (40 atoms, 12 k-points, spin-polarised, light settings) on 16 vCPUs, summing to 4.9 min.", "r²SCAN+rVV10 relaxation, 3 runs (20 atoms, spin-polarised): from 9 s (18 k-points, 2 steps) to 87 s (60 k-points, 10 steps) on 16 vCPUs, summing to 1.9 min.", "r²SCAN+rVV10 single point with band energies, 2 runs (40 atoms, 32 k-points, spin-polarised): 60 s (bands at 21 k-points) and 3.8 min (bands at 56 k-points) on 16 vCPUs.", "Together these used 3.1 vCPU-hours."]}}